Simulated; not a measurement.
{"formula": "TlAgTeO3", "space_group": "Iba2", "property": "dielectric response", "method": {"name": "r²SCAN perturbation theory for the field, and r²SCAN+rVV10 finite displacements for the vibrations, at 0 K", "program": "dft", "known_error": "In our tests against measurements, in r²SCAN, electronic permittivities over 5, in transition metals' compounds, were typically 16% too high (12 crystals), and static ones under 20 in those compounds were 13% off (10, mostly measured at room temperature)."}, "notes": ["The indices and the reflectance, at normal incidence, hold well below the gap and above the vibrations, and the polarisability is by Clausius and Mossotti's relation. A single permittivity is a mean over directions, and the single index and the reflectance follow from the mean electronic permittivity. The principal indices are listed lowest first, and the birefringence is their spread.", "Tensors have x along a and y in the plane of a and b, and a Born tensor is that of the atom at its site's listed position, with a row for each direction of the field. An element's sites are numbered in the structure's order.", "The listed frequencies are harmonic, at Γ and transverse, with each degenerate set given once. Stability away from Γ wasn't calculated.", "The static permittivity is for a cell that keeps its shape, so it leaves out any part from a piezoelectric strain.", "The values leave out spin–orbit coupling.", "The remaining notes are on the crystal's structure and ground state.", "r²SCAN+rVV10 puts Cu's and Ag's filled d levels too high, so such a compound's gap is typically 0.8 to 1.5 eV too narrow, and can close.", "With spin–orbit coupling a gap in r²SCAN+rVV10 is usually too narrow, so it needn't be nearer the real one than the gap without."], "caution": "The crystal's structure or ground state is in some doubt; see the notes after the results.", "structure": {"cell": {"a": 11.119, "b": 14.885, "c": 5.036}, "sites": [["Tl", "8c", 0.1172, 0.0915, 0], ["Ag", "8c", 0.1138, 0.2385, 0.4719], ["Te", "8c", 0.133, 0.3961, 0.9539], ["O", "8c", 0.1082, 0.2721, -0.0046], ["O", "8c", 0.1532, 0.3941, 0.5825], ["O", "8c", 0.2019, 0.0995, 0.536]], "relaxed_in": "r²SCAN+rVV10", "starting_structure": "a calculated one from the Materials Project"}, "values": {"static_permittivity": 15.0, "electronic_permittivity": 5.41, "ionic_permittivity": 9.62, "refractive_index": 2.33, "principal_refractive_indices": [2.305, 2.322, 2.351], "birefringence": 0.046, "reflectance_below_the_gap": 0.159, "electronic_polarisability_Å3_per_formula_unit": 14.8, "static_permittivity_tensor": [[15.8, 0, 0], [0, 14.4, 0], [0, 0, 14.9]], "electronic_permittivity_tensor": [[5.31, 0, 0], [0, 5.39, 0], [0, 0, 5.53]], "born_charges_e": [{"site": "Tl", "mean": 2.03, "tensor": [[1.99, 0.08, -0.12], [0, 1.87, -0.01], [0.16, 0.02, 2.22]]}, {"site": "Ag", "mean": 1.24, "tensor": [[1.27, -0.16, 0.01], [-0.28, 1.11, -0.06], [0.05, 0.02, 1.33]]}, {"site": "Te", "mean": 3.13, "tensor": [[3.3, 0.81, 0.04], [0.83, 2.89, -0.4], [0.26, -0.28, 3.19]]}, {"site": "O1", "mean": -2.02, "tensor": [[-1.5, -1.05, 0.13], [-0.22, -3.01, 0.2], [0.02, 0.5, -1.54]]}, {"site": "O2", "mean": -2.17, "tensor": [[-2.25, -0.17, 0.04], [-0.23, -1.43, 0.52], [0.47, -0.05, -2.83]]}, {"site": "O3", "mean": -2.2, "tensor": [[-2.82, -0.01, 0.47], [-0.69, -1.43, 0.11], [0.77, 0.05, -2.36]]}], "infrared_active_frequencies_cm-1": [27, 37, 37, 40, 40, 48, 49, 51, 53, 57, 59, 66, 66, 70, 71, 92, 93, 99, 101, 112, 115, 119, 124, 124, 152, 156, 159, 184, 185, 193, 206, 211, 222, 293, 298, 306, 313, 314, 315, 338, 344, 357, 629, 632, 636, 647, 660, 674, 708, 711, 727], "permittivity_that_each_adds": [0.36, 0.0, 0.02, 0.0, 0.67, 0.0, 0.14, 0.64, 0.02, 0.24, 0.09, 0.3, 0.28, 0.04, 0.02, 0.99, 0.28, 0.1, 1.37, 0.35, 0.04, 0.09, 0.06, 0.0, 0.26, 0.37, 0.01, 0.02, 0.11, 0.08, 0.31, 0.41, 0.13, 0.23, 0.24, 0.0, 0.2, 0.05, 0.08, 0.09, 0.06, 0.13, 0.04, 0.02, 0.22, 0.03, 0.21, 0.16, 0.02, 0.03, 0.0], "other_optical_frequencies_cm-1": [32, 36, 40, 48, 63, 77, 88, 93, 112, 154, 184, 225, 296, 320, 358, 627, 645, 708], "highest_polar_longitudinal_frequency_cm-1": 729}, "ground_state": {"method": "r²SCAN+rVV10", "program": "dft", "energy_above_hull_meV_per_atom": 50, "magnetic_order": "none"}, "notes_on_the_results": {"notes": ["Light that passes straight through the layers has indices of 2.305 and 2.351, which differ by 0.046.", "For a field straight across the layers the static permittivity is 14.4. Of the 9.62 that the ions add to the mean permittivity, 1.37 comes from the vibration at 101 cm⁻¹ (kinetic energy 43% Te, 26% O and 23% Tl) and 0.99 from that at 92 cm⁻¹ (36% Te, 31% Ag, 20% Tl and 13% O). The lowest vibration that adds 0.1 or more is at 27 cm⁻¹ (38% Te, 27% Ag, 23% Tl and 12% O), and adds 0.36. The polar vibrations' mean frequency, weighted by what each adds and taken over inverse squares, is 72 cm⁻¹.", "The lowest optical vibration's kinetic energy is 38% Te, 27% Ag, 23% Tl and 12% O, and the highest one's 92% O.", "The remaining notes are on the crystal's structure and ground state.", "The ground state's band edges weren't searched for again with spin–orbit coupling, so its gap with that may be too wide."]}, "run_times": {"this_property": ["r²SCAN+rVV10 finite-difference Γ-point phonons with their ground state (24 atoms, 40 k-points): 8.8 min on 16 vCPUs (Intel Xeon).", "r²SCAN DFPT permittivity and Born charges with their ground state (24 atoms, 40 k-points, further k-points of its own for the field's response): 74 s on 16 vCPUs (Intel Xeon).", "Together these used 2.7 vCPU-hours."]}}